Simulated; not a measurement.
{"formula": "V2CuSn", "space_group": "P4/mmm", "property": "magnetic ground state among collinear orders", "method": {"name": "r²SCAN", "program": "dft", "known_error": "On metals of V to Ni other than oxides and halides in our tests, it told rightly whether a magnet has a net moment or is an antiferromagnet in 82 of 96, made strong magnets' net moments 14% too large on average, and gave moments to 13 of 22 that have no magnetic order. Its competing phases and elements may have used any of our builds. Put on one zero, their energies agreed within 0.13 meV per atom in nine of ten, but about one magnetic run in fifty ended in another state."}, "notes": ["The moments are spins alone, and a site's is that within a sphere whose radius is about 0.4 of its atom's shortest bond.", "The values with spin–orbit coupling rest on a further run, with no atom moved and the spins started along c. All the others leave it out.", "Plain r²SCAN's moments in the antiferromagnetic metals that we tested were about right where the measured ones are large, but 1 to 2 μB too high where those are about 2 μB or less. Plain r²SCAN also gives moments, small or large, to many metals that have no magnetic order.", "r²SCAN's large moments on V made several metals' volumes over 5% too large in our tests."], "caution": "Some of these results are doubtful; see the notes after them.", "structure": {"cell": {"a": 3.822, "c": 4.182}, "sites": [["V", "2e", 0, 0.5, 0.5], ["Cu", "1a", 0, 0, 0], ["Sn", "1c", 0.5, 0.5, 0]], "relaxed_in": "r²SCAN", "starting_structure": "a calculated one from the Alexandria database"}, "values": {"magnetic_order": "antiferromagnetic", "kind_of_order_is_decided_in_this_method": true, "net_moment_μB_per_formula_unit": 0.0, "site_moments_μB": {"V": [1.81, -1.81]}, "with_spin_orbit": {"sizes_of_spin_moments_μB": {"V": 1.79}}, "without_it_on_the_same_k_points": {"sizes_of_spin_moments_μB": {"V": 1.79}}, "list_of_orders": [{"order": "the ground state's order (spins opposed in all of the V–V pairs at 2.70 Å and all at 4.18 Å)", "energy_meV_per_magnetic_atom": -213}, {"order": "spins opposed in all of the V–V pairs at 2.70 Å and none at 4.18 Å", "energy_meV_per_magnetic_atom": -130}, {"order": "spins opposed in half of the V–V pairs at 2.70 Å and none at 4.18 Å (1.0 μB on V)", "energy_meV_per_magnetic_atom": -45}, {"order": "spins opposed in half of the V–V pairs at 2.70 Å and all at 4.18 Å (0.5 μB on V)", "energy_meV_per_magnetic_atom": -16.2}, {"order": "no moments", "energy_meV_per_magnetic_atom": 0}]}, "ground_state": {"method": "r²SCAN", "program": "dft", "energy_above_hull_meV_per_atom": 30}, "notes_on_the_results": {"notes": ["By their coarse meshes of k-points, the list's energies can be several meV off.", "Spins are opposed in all of the V–V pairs at 2.70 Å and in none at 3.82 Å.", "This is the lowest state found from 14 collinear starts. The list's distances and energies, per V, are from rougher runs with fewer k-points, on one structure close to the final one. With the two compared states relaxed and with the full k-points, this state lies 171 meV per V below the state without moments."]}}